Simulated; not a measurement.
{"formula": "AgScSnTe3", "space_group": "Cmcm", "property": "effective masses", "method": {"name": "r²SCAN+rVV10 without spin–orbit coupling or phonons, as the bare bands' conductivity masses, averaged over each edge's carriers at 300 K", "program": "Our DFT code and BoltzTraP2 26.3.1", "known_error": "In our tests against HSE06 with spin–orbit coupling, r²SCAN's mean masses were 8% off for the electrons of 12 semiconductors and 13% off for the holes of nine, which were mostly too light."}, "notes": ["A carrier's mass is the harmonic mean over directions.", "The distance to the next band is the least at one k-point, among the states within 0.1 eV of the edge.", "Spin–orbit coupling on its heavy atoms can change the masses markedly.", "Coordinates of k are in the reciprocal axes of the conventional cell.", "The remaining notes are on the crystal's structure and ground state.", "r²SCAN+rVV10 puts Cu's and Ag's filled d levels too high, so such a compound's gap is typically 0.6 to 1.1 eV too narrow, and can close.", "With spin–orbit coupling a gap in r²SCAN+rVV10 is usually too narrow, so it needn't be nearer the real one than the gap without."], "structure": {"cell": {"a": 4.224, "b": 14.292, "c": 10.893}, "sites": [["Ag", "4c", 0, 0.471, 0.25], ["Sc", "4a", 0, 0, 0], ["Sn", "4c", 0, 0.7673, 0.25], ["Te", "4c", 0, 0.096, 0.25], ["Te", "8f", 0, 0.3575, 0.0485]], "relaxed_in": "r²SCAN+rVV10", "starting_structure": "a calculated one from the Open Quantum Materials Database"}, "values": {"electron_mass_mₑ": 0.34, "electron_masses_by_direction_mₑ": {"along b": 0.3, "along a": 0.36, "along c": 0.37}, "electron_density_of_states_mass_mₑ": 0.78, "effective_density_of_conduction_states_at_300_K_per_cm3": 1.7e+19, "conduction_bottom_at": "zone-boundary point k = (0.5, 0.5, 0)", "distance_to_the_next_conduction_band_eV": 0.5, "hole_mass_mₑ": 0.41, "hole_masses_by_direction_mₑ": {"along a": 0.21, "along b": 0.68, "along c": 0.85}, "hole_density_of_states_mass_mₑ": 0.89, "effective_density_of_valence_states_at_300_K_per_cm3": 2.1e+19, "valence_top_at": "zone-boundary point k = (0, 1, 0)", "distance_to_the_next_valence_band_eV": 0.14}, "ground_state": {"method": "r²SCAN+rVV10", "program": "our DFT code", "energy_above_hull_meV_per_atom": 80, "magnetic_order": "none"}, "repeats": [{"of": "a calculation of effective masses", "report": ["Carrier masses, on the structure that our DFT code relaxed, by BoltzTraP2 on VASP's bands in r²SCAN+rVV10 without spin–orbit coupling, whose gap is 0.18 eV. They are averaged over the carriers in all of a band edge's valleys at 300 K, with one relaxation time. Below, k is in the reciprocal axes of the conventional cell.", "Electrons, whose edge lies at the zone-boundary point k = (0.5, 0.5, 0): 0.30 mₑ along b, 0.36 along a and 0.37 along c, with a harmonic mean of 0.34. Their density-of-states mass, with all bands and valleys, is 0.78 mₑ. At the edge's own wavevector, the next band lies 0.67 eV higher. Among the states within 0.1 eV of the edge, that vertical distance falls to about 0.50 eV.", "Holes, whose edge lies at the zone-boundary point k = (0, 1, 0): 0.21 mₑ along a, 0.68 along b and 0.85 along c, with a harmonic mean of 0.41. Their density-of-states mass, with all bands and valleys, is 0.85 mₑ. At the edge's own wavevector, the next band lies 0.22 eV lower. Among the states within 0.1 eV of the edge, that vertical distance falls to about 0.13 eV.", "Each run chooses its own uniform k-mesh, which here has 160 points, so part of any difference from another run may be the mesh's."], "run_times": {"this_calculation": ["BoltzTraP2, band interpolation and Boltzmann transport (12 atoms, 6 bands, 754 irreducible k-points): 17 s on 4 vCPUs (AMD EPYC)."]}}], "run_times": {"this_property": ["Our DFT code, r²SCAN+rVV10 single point with band energies, 6 runs (12 atoms, 80 k-points): from 12 s (bands at 42 k-points) to 26 s (bands at 320 k-points) on 16 vCPUs (AMD EPYC), summing to 2.1 min.", "BoltzTraP2, band interpolation and Boltzmann transport (12 atoms, 6 bands, 749 irreducible k-points): 20 s on 4 vCPUs (Intel Xeon).", "Together these used 34 vCPU-minutes."]}}